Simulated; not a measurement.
{"formula": "Hf2ZrSi", "space_group": "Cmcm", "property": "electric field gradients and quadrupole couplings", "method": {"name": "r²SCAN", "program": "dft", "known_error": "In our tests on 74 crystals, 83 quadrupole couplings of various elements lay typically 10% from the measured ones, and within 25% four times in five, though small ones can be far off."}, "notes": ["The gradients are for atoms at rest. Vzz is the tensor's principal value of largest size. A coupling is the size of eQVzz/h, for the isotope's tabulated quadrupole moment Q (Stone, IAEA, INDC(NDS)-0833, 2021).", "Spin–orbit coupling is left out, which can move the gradients at and beside Hf. In our tests it moved some heavy elements' by next to nothing, and Bi's in Bi₂Se₃ by over half."], "caution": "Some of these results are doubtful; see the notes after them.", "structure": {"cell": {"a": 3.618, "b": 10.701, "c": 8.384}, "sites": [["Hf", "8f", 0, 0.1379, 0.044], ["Zr", "4c", 0, 0.438, 0.25], ["Si", "4c", 0, 0.7368, 0.25]], "relaxed_in": "r²SCAN", "starting_structure": "a calculated one from the Alexandria database"}, "values": {"sites": {"Hf": {"Vzz_1e21_V_per_m2": -4.7, "asymmetry": 0.77, "Vzz_axis": "towards a neighbouring Si", "isotope": "177Hf", "quadrupole_coupling_size_MHz": 383, "highest_NQR_line_MHz": 76.9}, "Zr": {"Vzz_1e21_V_per_m2": -7.82, "asymmetry": 0.33, "isotope": "91Zr", "quadrupole_coupling_size_MHz": 33.3, "highest_NQR_line_MHz": 9.78}, "Si": {"Vzz_1e21_V_per_m2": 1.14, "asymmetry": 0.03}}}, "ground_state": {"method": "r²SCAN", "program": "dft", "energy_above_hull_meV_per_atom": 70, "magnetic_order": "none"}, "notes_on_the_results": {"notes": ["At Zr and Si, a coarser mesh of k-points may change the gradient by up to a quarter, or by 0.04 × 10²¹ V/m² where it is small."]}, "run_times": {"this_property": ["r²SCAN single point with electric field gradients, 2 runs (8 atoms): 15 s (1,080 k-points) and 17 s (2,430 k-points) on 16 vCPUs (AMD EPYC)."]}}